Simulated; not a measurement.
{"formula": "TaSe2", "space_group": "P6_3mc", "property": "optical response and colour of a metal", "method": {"name": "r²SCAN+rVV10", "program": "dft", "known_error": "In our tests on 21 metals, its reflectance near 633 nm missed the measured one by 4 percentage points in the median, but by 19 to 28 in copper, TiN and AuAl₂, and in an earlier test by 38 in VN."}, "notes": ["The spectrum is that of independent particles, without local fields or spin–orbit coupling. The free electrons' damping isn't calculated, but taken as 0.1 eV. The transitions between bands are smeared by 0.1 eV, and their lifetimes, which would smooth peaks and dips, are left out.", "Local fields would change ε most for light polarised perpendicular to its layers.", "The lowest plasmon is taken as the first energy at which ε₁ rises through zero with an ε₂ under 2, or under 5 if that zero is sharp. The strongest peak of energy loss can lie far higher. Over 8 eV ε₁ often grazes zero, so the plasmon can be many eV wide, and another zero could have counted. Its energy hasn't been tested against measurement."], "structure": {"cell": {"a": 3.483, "c": 12.755}, "sites": [["Ta", "2b", "1/3", "2/3", 0], ["Se", "2a", 0, 0, 0.1283], ["Se", "2b", "1/3", "2/3", 0.3718]], "relaxed_in": "r²SCAN+rVV10", "starting_structure": "a calculated one from the Alexandria database"}, "values": {"unscreened_plasma_energy_of_free_electrons_eV": 4.28, "least_unscreened_plasma_energy_over_polarisations_eV": 1.55, "polarisation_of_plasmon_and_onset": "across c", "lowest_plasmon_eV": 20.86, "interband_onset_eV": null, "reflectance_percent": {"450 nm": 21, "550 nm": 34, "633 nm": 50, "650 nm": 52}, "permittivity_at_633_nm": {"ε1": -0.6, "ε2": 4.2}, "dip_in_reflectance": {"wavelength_nm": 410, "reflectance_percent": 20}, "interband_ε2": {"0.5 eV": 11, "0.75 eV": 13, "1 eV": 16, "1.25 eV": 15, "1.5 eV": 9.8, "2 eV": 3.8, "3 eV": 3.2, "5 eV": 9.7}, "plasmonic_quality_−ε1/ε2_at_633_nm": 0.14, "colour_CIELAB": {"L*": 66, "a*": 11, "b*": 22, "C*": 25}, "sunlight_absorbed_by_an_opaque_piece_percent": 54, "daylight_through_a_10_nm_film_percent": 61, "width_of_hyperbolic_range_eV": 0.53, "absorption_of_a_small_sphere_in_water_um2_per_um3": {"400 to 700 nm": 24, "700 to 1350 nm": 5.6}, "mean_interband_ε2_from_800_to_2500_nm": 14}, "measured": ["Measured on TaSe2 (P63/mmc): plasma energy 0.746 eV (single crystal, along c, polarised reflectivity)."], "ground_state": {"method": "r²SCAN+rVV10", "program": "dft", "energy_above_hull_meV_per_atom": 31, "magnetic_order": "none"}, "notes_on_the_results": {"notes": ["A reflectance is a flat surface's at normal incidence, and the colour is that of its mirror reflection in daylight. They and ε are means over polarisations. The film is free-standing, and the sunlight is AM1.5G. The sphere is far smaller than the wavelength, and a value for a range is a mean over photon energy. The dip is the lowest clear local minimum from 390 to 750 nm, and its place is only rough.", "The crystal is so anisotropic that the film is calculated from the whole tensor of ε, and not from its mean. The film's value is the daylight that passes through flat grains which are much wider than the wavelength, averaged over all their orientations, for unpolarised light that falls face on. A single crystal 10 nm thick would pass 56 to 67%, depending on its orientation. A film whose grains are far smaller than its thickness would pass 61%, by Bruggeman's effective medium. We haven't tested either model of the grains against a measured film, and grains of a size between them can give a value outside both.", "The free electrons' plasma energy is 4.28 eV (5.1 across c and 1.5 along c). The plasmon is given for light polarised across c, where the crystal conducts best. That polarisation's ε₁ first rises through zero at 2.41 eV, but with an ε₂ of 3.3 that is too damped to count as a plasmon. With such a loss a zero counts only if its width is under a fifth of its energy, and this one's width is 0.76 eV. The lowest zero that is sharp, or has little loss, is the plasmon at 20.86 eV.", "Up to 8 eV, the mean ε₂ of the transitions between bands has local peaks of 16 at 1.0 eV and 12 at 5.4 eV. For light polarised across c, the ε₂ of the transitions between bands is already over 1 at 0.3 eV, the lowest energy that is looked at, so no onset is given. A clear window, in which it stays under 1 just above the plasmon, is looked for only where the plasmon lies under 5 eV.", "At 633 nm, by axis, ε is −5.2 + 4.6i across c and 8.6 + 3.3i along c. Depending on the polarisation, it reflects 62% across c and 26% along c, a contrast of 36 points.", "Between 0.5 and 5 eV, a small sphere of it in water absorbs with its most prominent peak at 2.13 eV, where its cross-section for each volume is 39 μm² per μm³ and ε is −2.8 + 3.9i for the polarisation that absorbs most. The sphere's plasmon needs ε₁ near −3.5 and a small ε₂.", "From 1.48 eV to 2.01 eV the crystal is hyperbolic: ε₁ is negative for one polarisation and positive for another, and in both larger in size than ε₂. The loss matters least at 1.76 eV, where ε is −8.9 + 6.7i across c and 8.5 + 3.2i along c. Its lower end is set by the negative ε₁, and just beyond it ε is −15 + 15i across c. Its upper end is set by the negative ε₁, and just beyond it ε is −4.2 + 4.3i across c. The next widest such range is from 0.53 to 0.74 eV.", "The remaining notes are on the crystal's structure and ground state.", "The crystal's relaxation began in space group Cmc2_1 with 6 atoms in the primitive cell, and ended within 0.03 Å of the higher symmetry of space group P6_3mc.", "The crystal lies 31 meV per atom above another structure of this formula, a measured one (COD 2310532) in space group P6_3/mmc."]}, "run_times": {"this_property": ["r²SCAN+rVV10 single point with independent-particle optics (6 atoms, 480 k-points, 240-point k-mesh for the optics, 95 bands, k·p interpolation between the k-points): 1.8 min on 4 vCPUs (Intel Xeon)."]}}